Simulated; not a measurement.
{"formula": "AgSnO(PO4)", "space_group": "C2/c", "property": "surface energy and band edges", "of": {"face": "(1 3 0)", "termination": "2 O, with 2 O at 0.51 Å and O at 0.93 Å beneath it as cut"}, "method": {"name": "r²SCAN on a slab, with HSE06 for the band edges that are marked so", "program": "dft", "known_error": "In our tests on ten faces, ionisation energies were on average 0.4 eV off in HSE06 and 0.8 in r²SCAN, and up to 1.1 and 1.7 too low (MgO), and seven faces' affinities 0.3 and 0.4 eV off on average, and up to 0.9 and 1.2; the surface energy is untested."}, "notes": ["The band edges are the crystal's own, and leave out the face's states in the gap.", "The cut breaks 10.7 Ag–O (2.23 to 2.63 Å) and 8.0 Sn–O (2.11 to 2.13 Å) bonds per nm², for the two new faces together.", "The slab is bare and stoichiometric. A learned potential (PET-OMat) chose its cut and starting positions, from which r²SCAN relaxed it, with its middle held. A reconstruction may have been missed.", "The values leave out spin–orbit coupling.", "The remaining notes are on the crystal's structure and ground state.", "r²SCAN puts Cu's and Ag's filled d levels too high, so such a compound's gap is typically 0.8 to 1.5 eV too narrow, and can close."], "structure": {"cell": {"a": 6.944, "b": 8.795, "c": 7.253, "beta": 116.1}, "sites": [["Ag", "4e", 0, 0.3363, 0.25], ["Sn", "4a", 0, 0, 0], ["P", "4e", 0, 0.6818, 0.25], ["O", "4e", 0, 0.0827, 0.25], ["O", "8f", 0.0905, 0.2173, 0.6317], ["O", "8f", 0.1779, 0.4233, 0.9006]], "relaxed_in": "r²SCAN", "starting_structure": "a calculated one from the Alexandria database", "slab": {"atoms": 96, "thickness_A": 15.9, "surface_cell": {"a": 7.25, "b": 10.68, "gamma": 104.5}}}, "values": {"surface_energy_J_per_m2": 1.05, "ionisation_energy_eV": 6.57, "electron_affinity_eV": 4.62, "ionisation_energy_hse06_eV": 7.46, "electron_affinity_hse06_eV": 4.27, "gap_at_face_eV": 0.85, "filled_surface_states_above_valence_top_eV": 0.2, "empty_surface_states_below_conduction_bottom_eV": 0.89, "tensile_surface_stress_averaged_over_directions_N_per_m": 2.1, "outer_atoms_move_out_from_slab_middle_A": {"O": -0.18}}, "ground_state": {"method": "r²SCAN", "program": "dft", "energy_above_hull_meV_per_atom": 30, "magnetic_order": "none"}, "run_times": {"this_property": ["The learned potential PET-OMat, first guess at the structure, which DFT may not use (16 atoms): 7 s on 4 vCPUs (Intel Xeon).", "The learned potential PET-OMat, screening and relaxations of candidate slabs, 3 runs (at most 128 atoms): from 2.4 min (1 face) to 16 min (15 faces) on 16 vCPUs, summing to 23 min.", "r²SCAN relaxation in a fixed cell, 8 runs (cell with vacuum): from 24 s (48 atoms, 9 k-points, 6 steps) to 77 s (96 atoms, 12 k-points, 7 steps) on 16 vCPUs (AMD EPYC), summing to 5.1 min.", "r²SCAN single point, 12 runs: from 11 s (48 atoms, 6 k-points, cell with vacuum) to 56 s (96 atoms, 12 k-points, cell with vacuum) on 16 vCPUs, summing to 4.7 min.", "r²SCAN single point, 2 runs (16 atoms): 12 s (60 k-points) and 19 s (72 k-points) on 4 vCPUs.", "r²SCAN single point with band energies, 4 runs (cell with vacuum): from 58 s (64 atoms, 12 k-points, bands at 29 k-points) to 98 s (96 atoms, 12 k-points, bands at 17 k-points) on 16 vCPUs (AMD EPYC), summing to 4.7 min.", "r²SCAN single point with band energies, 2 runs (16 atoms, bands at 1 k-point): 13 s (48 k-points) and 13 s (45 k-points) on 4 vCPUs (Intel Xeon).", "HSE06 single point with band energies (16 atoms, 48 k-points, bands at 2 k-points): 19 s on 16 vCPUs (AMD EPYC).", "HSE06 single point, 3 runs (cell with vacuum): from 75 s (64 atoms, 4 k-points) to 2.6 min (64 atoms, 6 k-points) on 16 vCPUs (AMD EPYC), summing to 5.1 min.", "Together these used 12 vCPU-hours.", "These runs were for 4 cuts of its faces together."]}}